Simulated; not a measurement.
{"formula": "Ag7Au3Zn", "space_group": "P3m1", "property": "Mössbauer parameters", "of": {"nucleus": "197Au"}, "method": {"name": "r²SCAN", "program": "dft", "known_error": "Those of linear gold(I) were 11 to 38% too small, and those of square-planar gold(III) up to 1.9 mm/s off, most of all where the measured one is near zero."}, "notes": ["Spin–orbit coupling is left out, which can move the gradients at and beside Au. In our tests it moved some heavy elements' by next to nothing, and Bi's in Bi₂Se₃ by over half.", "Where the asymmetry is near 1, the signs and Vzz's axis say little."], "structure": {"cell": {"a": 5.724, "c": 6.968}, "sites": [["Ag", "1a", 0, 0, 0], ["Ag", "3d", 0.4998, 0.5002, 0.0054], ["Ag", "3d", 0.8315, 0.1685, 0.3382], ["Au", "3d", 0.1676, 0.8324, 0.6667], ["Zn", "1b", "1/3", "2/3", 0.3522]], "relaxed_in": "r²SCAN", "starting_structure": "a calculated one from the Alexandria database"}, "values": {"sites": {"Au": {"isomer_shift_mm_per_s": null, "quadrupole_splitting_mm_per_s": -1.45, "Vzz_1e21_V_per_m2": -12.3, "asymmetry": 0.83, "Vzz_axis": "at 60° to its shortest bond (to Zn)"}}}, "ground_state": {"method": "r²SCAN", "program": "dft", "energy_above_hull_meV_per_atom": 87, "magnetic_order": "none"}, "notes_on_the_results": {"notes": ["The parameters are for atoms at rest. Velocities are for the γ ray of 77.3 keV. The splitting has the sign of eQVzz, for the ground level's tabulated quadrupole moment Q of +547 mb (Stone, IAEA, INDC(NDS)-0833, 2021).", "At Au the isomer shift comes out as +1.16 mm/s.", "By Löwdin's projections in the DFT code, Au's d orbitals hold 9.78 electrons, and dxy + dx²−y² − (dxz + dyz)/2 − dz² is +0.03, with z along the axis of Vzz. These counts move charge from anions to cations, so they compare only between sites with like neighbours, and to about 0.03 electron. A positive imbalance makes Vzz more positive, but uneven p orbitals, which aren't counted, often outweigh it.", "The isomer shift is against a source in Pt, from the density at the nucleus by a straight line that is fitted to the measured shifts of 12 sites. It misses those by nearly a fifth of their range, so the shift isn't given as a value."]}, "run_times": {"this_property": ["r²SCAN single point with electric field gradients (11 atoms, 972 k-points): 53 s on 4 vCPUs (Intel Xeon).", "r²SCAN single point with electric field gradients on a coarser k-mesh as a check (11 atoms, 525 k-points): 37 s on 4 vCPUs (Intel Xeon).", "r²SCAN single point (11 atoms, 525 k-points): 47 s on 4 vCPUs (Intel Xeon).", "Together these used 9.1 vCPU-minutes."]}}